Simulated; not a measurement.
{"material": "amorphous Tm₀.₆Al₀.₄O₀.₉₁N₀.₃₉ on InGaAs₂", "family": "amorphous insulators on silicon, germanium and other cubic channels", "design": {"channel": "InGaAs2", "host": "Tm", "guest": "Al", "share": 0.4, "nitrogen": 0.3}, "what": "one periodic stack of amorphous Tm₀.₆Al₀.₄O₀.₉₁N₀.₃₉ and InGaAs₂(001), with two interfaces", "formula": "Al27Ga24In24Tm40As40N29O69", "method": "A stack is periodic, with two abrupt interfaces on InGaAs₂(001), and has no native oxide, interlayer, hydrogen or fixed charge. Both of the channel's faces end in Ga and In. The insulator has just enough extra anions to take the electrons of the faces' cut bonds. The channel is an unstrained, ordered cell of eight atoms, and not a random alloy. The insulator was melted and quenched between the faces by the learned potential PET-MAD, with every mass set to 25 u, under restraints that keep the channel whole, its back bonds free of anions, the anions apart and the film unpolarised. Then r²SCAN relaxed it for up to about eight steps at one k-point, with the channel's inner planes held, and lined up the two sides by the potentials at their atoms. The insulator's edges are medians over 6 cells of the glass alone, which PET-MAD quenched and r²SCAN relaxed. They are from PBE0 with 1/ε∞ of exact exchange, in one snapshot of PET-MAD's zero-point and 300 K vibrations. The channel's edges are HSE06's at r²SCAN's lattice, with the valence edge raised as spin–orbit coupling raises r²SCAN's. The code is our DFT code, but for the channel's lattice and spin–orbit shift and the glass's ε∞, which are VASP's.", "check_against_measurements": {"summary": "This method failed its check, against internal photoemission from one group on 12 channels and photoemission from seven groups on silicon. Between channels, a change in the insulator's conduction edge over the channel's valence edge was 0.68 eV off (root mean square), where 0.5 was allowed and predicting no change gives 0.70. A change of insulator was 0.69 eV off for electrons, against 0.64, and 0.87 for holes, against 0.92. Without silica, both were about twice as far off as predicting no change. Against internal photoemission, the conduction edges of insulators other than silica lay 0.5 eV too low on silicon, on average, and 0.5 eV too high on germanium. Barriers for holes were 0.7 eV too high on average, and Al₂O₃'s and HfO₂'s on silicon 0.9 to 2.3 eV too high. Nine of the alloy channels weren't compared, SiGe among them. The channel's gap, which the barrier for electrons subtracts, is unchecked, as are the density, the permittivity and the bonds.", "properties": {}}, "known_limit": "Where our DFT code holds a lanthanide's 4f shell in the core, it uses pslibrary's PAW files with an added f projector. That projector was set by agreement with VASP, so a repeat in VASP isn't wholly independent.", "caveats": ["The potential feels no long-range field, and it sets where the ions near the interface end up, and so the interface's dipole. Melting eight pairs again in r²SCAN moved their mean barriers by up to 0.7 eV, and the standard errors leave that out.", "A stack has a gap if r²SCAN gives it over 0.3 eV at its one k-point. The others are averaged in, and the mean is unsound if they are the majority.", "The learned potential treated Tm as Lu. DFT has Tm with its 4f shell in the core, so the edges leave out any 4f levels.", "By our own rule, a cell is partly crystallised if its cations' strongest Bragg peak is over half a perfect crystal's. Glassy ones have 0.15 to 0.4 of it, and some lie between.", "The hybrid's gaps of these glasses can miss those of real films by about 2 eV either way. Silica's is 9.9 eV against a measured 8.9 (Afanas'ev and Stesmans, 2000)."], "this_stack": {"electron_barrier_ev": 2.468, "hole_barrier_ev": 1.191, "r2scan_gap_at_one_k_point_ev": 0.037}, "mean_of_all_stacks": {"electron_barrier_ev": 2.211, "hole_barrier_ev": 1.447, "percent_with_a_gap": 80.0}, "partly_crystallised": false, "strongest_bragg_peak_of_the_cations": 0.152, "mean_atom_of_the_channel_faces": {"bonds_to_insulator_anions": 1.812, "bonds_to_insulator_cations": 0.188, "bonds_along_the_face": 0.125, "share_with_under_four_bonds": 0.125}, "largest_force_left_ev_angstrom": 0.68, "quench_ps": 13.8, "structure_from_learned_potential": {"lattice_angstrom": [[11.782, 0.0, 0.0], [0.0, 11.782, 0.0], [0.0, 0.0, 32.579]], "sites_fractional": [["Ga", 0.0135, 0.0364, 0.4542], ["In", 0.3036, 0.2838, 0.4485], ["Ga", 0.9779, 0.4778, 0.438], ["In", 0.2912, 0.7988, 0.4516], ["Ga", 0.505, 0.9979, 0.4524], ["In", 0.8241, 0.3209, 0.458], ["Ga", 0.5101, 0.4859, 0.4727], ["In", 0.7094, 0.7214, 0.4509], ["As", 0.1266, 0.3674, 0.4036], ["As", 0.3952, 0.1263, 0.4037], ["As", 0.1118, 0.8837, 0.4146], ["As", 0.3844, 0.6309, 0.4079], ["As", 0.6204, 0.3715, 0.4164], ["As", 0.8853, 0.1416, 0.4099], ["As", 0.6186, 0.8787, 0.4054], ["As", 0.8666, 0.6247, 0.4027], ["Ga", 0.0042, 0.2492, 0.3605], ["In", 0.2492, 0.0034, 0.3627], ["Ga", 0.9958, 0.7505, 0.363], ["In", 0.2544, 0.5088, 0.3615], ["Ga", 0.5087, 0.2552, 0.3627], ["In", 0.7569, 0.0063, 0.3628], ["Ga", 0.4948, 0.7493, 0.3618], ["In", 0.7358, 0.4896, 0.3615], ["As", 0.1151, 0.125, 0.3164], ["As", 0.385, 0.375, 0.3164], ["As", 0.1151, 0.625, 0.3164], ["As", 0.385, 0.875, 0.3164], ["As", 0.6151, 0.125, 0.3164], ["As", 0.885, 0.375, 0.3164], ["As", 0.6151, 0.625, 0.3164], ["As", 0.885, 0.875, 0.3164], ["Ga", 0.0, 0.0, 0.2712], ["In", 0.25, 0.25, 0.2712], ["Ga", 0.0, 0.5, 0.2712], ["In", 0.25, 0.75, 0.2712], ["Ga", 0.5, 0.0, 0.2712], ["In", 0.75, 0.25, 0.2712], ["Ga", 0.5, 0.5, 0.2712], ["In", 0.75, 0.75, 0.2712], ["As", 0.1151, 0.375, 0.226], ["As", 0.385, 0.125, 0.226], ["As", 0.1151, 0.875, 0.226], ["As", 0.385, 0.625, 0.226], ["As", 0.6151, 0.375, 0.226], ["As", 0.885, 0.125, 0.226], ["As", 0.6151, 0.875, 0.226], ["As", 0.885, 0.625, 0.226], ["Ga", 0.0, 0.25, 0.1808], ["In", 0.25, 0.0, 0.1808], ["Ga", 0.0, 0.75, 0.1808], ["In", 0.25, 0.5, 0.1808], ["Ga", 0.5, 0.25, 0.1808], ["In", 0.75, 0.0, 0.1808], ["Ga", 0.5, 0.75, 0.1808], ["In", 0.75, 0.5, 0.1808], ["As", 0.1151, 0.125, 0.1356], ["As", 0.385, 0.375, 0.1356], ["As", 0.1151, 0.625, 0.1356], ["As", 0.385, 0.875, 0.1356], ["As", 0.6151, 0.125, 0.1356], ["As", 0.885, 0.375, 0.1356], ["As", 0.6151, 0.625, 0.1356], ["As", 0.885, 0.875, 0.1356], ["Ga", 0.9976, 0.9942, 0.0905], ["In", 0.2565, 0.2449, 0.0893], ["Ga", 0.0068, 0.4958, 0.0895], ["In", 0.2431, 0.757, 0.0857], ["Ga", 0.501, 0.9973, 0.0886], ["In", 0.7445, 0.2565, 0.0909], ["Ga", 0.4951, 0.5079, 0.0927], ["In", 0.7573, 0.7481, 0.0883], ["As", 0.138, 0.3867, 0.0433], ["As", 0.372, 0.1036, 0.0426], ["As", 0.0967, 0.8736, 0.0387], ["As", 0.4008, 0.6366, 0.0414], ["As", 0.5945, 0.3768, 0.0496], ["As", 0.8932, 0.1346, 0.0507], ["As", 0.6355, 0.888, 0.0421], ["As", 0.8801, 0.6038, 0.0426], ["Ga", 0.0372, 0.2328, 0.0077], ["In", 0.1849, 0.047, 0.9941], ["Ga", 0.9896, 0.723, 0.9954], ["In", 0.3099, 0.4785, 0.9966], ["Ga", 0.483, 0.2426, 0.0047], ["In", 0.742, 0.0575, 0.9996], ["Ga", 0.5462, 0.7421, 0.9973], ["In", 0.7181, 0.4951, 0.0007], ["O", 0.9896, 0.2705, 0.5919], ["N", 0.6687, 0.3018, 0.6762], ["Tm", 0.5675, 0.5818, 0.7675], ["O", 0.3241, 0.6859, 0.508], ["Al", 0.0506, 0.5559, 0.828], ["Al", 0.803, 0.5784, 0.5961], ["N", 0.0338, 0.0754, 0.5095], ["Tm", 0.2719, 0.4044, 0.7855], ["Al", 0.9935, 0.5495, 0.6582], ["O", 0.5858, 0.4434, 0.5213], ["O", 0.129, 0.6059, 0.5472], ["N", 0.8492, 0.2495, 0.8894], ["N", 0.1518, 0.9224, 0.8595], ["O", 0.9642, 0.007, 0.7127], ["Tm", 0.1413, 0.8066, 0.9145], ["Al", 0.0649, 0.3013, 0.7023], ["Tm", 0.5782, 0.7309, 0.8596], ["Tm", 0.7856, 0.3209, 0.6248], ["Tm", 0.3504, 0.5847, 0.8731], ["O", 0.7863, 0.236, 0.5126], ["N", 0.0985, 0.6312, 0.8765], ["Al", 0.5106, 0.8429, 0.5931], ["Tm", 0.8968, 0.4119, 0.9158], ["Tm", 0.7109, 0.9956, 0.6105], ["Al", 0.1577, 0.501, 0.7231], ["Tm", 0.7797, 0.9915, 0.8872], ["Al", 0.1459, 0.7071, 0.6661], ["Al", 0.1353, 0.2378, 0.609], ["Al", 0.7361, 0.1219, 0.7954], ["O", 0.56, 0.2646, 0.8788], ["Tm", 0.7941, 0.5268, 0.8239], ["Al", 0.5697, 0.9197, 0.9227], ["O", 0.4527, 0.2052, 0.5576], ["N", 0.3129, 0.1476, 0.882], ["O", 0.1629, 0.285, 0.8188], ["Al", 0.1886, 0.0531, 0.8935], ["O", 0.8909, 0.4842, 0.6284], ["Al", 0.7563, 0.7247, 0.9371], ["O", 0.9378, 0.278, 0.9673], ["O", 0.8544, 0.5044, 0.7616], ["N", 0.9895, 0.6919, 0.6806], ["O", 0.6467, 0.0481, 0.6774], ["O", 0.1427, 0.7948, 0.6208], ["O", 0.4535, 0.4009, 0.6666], ["Tm", 0.9603, 0.8147, 0.6232], ["Tm", 0.4716, 0.9743, 0.6613], ["N", 0.8956, 0.888, 0.8505], ["Tm", 0.7814, 0.9428, 0.7064], ["Tm", 0.3066, 0.4906, 0.6383], ["O", 0.0543, 0.5841, 0.4692], ["Al", 0.4671, 0.745, 0.5049], ["Tm", 0.9933, 0.2482, 0.8412], ["Tm", 0.7709, 0.3512, 0.7419], ["O", 0.8501, 0.9366, 0.6483], ["Tm", 0.8187, 0.8258, 0.7934], ["O", 0.8623, 0.2074, 0.7944], ["O", 0.1213, 0.5649, 0.6303], ["Tm", 0.9656, 0.6573, 0.5197], ["O", 0.4175, 0.5114, 0.7933], ["N", 0.2315, 0.9565, 0.9405], ["O", 0.372, 0.6223, 0.6036], ["Tm", 0.3956, 0.0449, 0.5344], ["N", 0.7176, 0.4158, 0.943], ["Al", 0.0282, 0.9321, 0.8244], ["O", 0.3701, 0.3196, 0.9724], ["O", 0.6773, 0.059, 0.8382], ["Tm", 0.3265, 0.8684, 0.8384], ["Al", 0.6152, 0.1781, 0.7048], ["O", 0.6021, 0.836, 0.6389], ["O", 0.5039, 0.6801, 0.7165], ["O", 0.3165, 0.3943, 0.8633], ["Al", 0.0742, 0.958, 0.5472], ["O", 0.3057, 0.7531, 0.9044], ["N", 0.6482, 0.6461, 0.9679], ["O", 0.9008, 0.766, 0.9485], ["O", 0.8035, 0.0064, 0.7676], ["O", 0.8188, 0.1447, 0.6155], ["O", 0.2779, 0.163, 0.4956], ["N", 0.6453, 0.1986, 0.7602], ["N", 0.8269, 0.7307, 0.5885], ["Tm", 0.5285, 0.5498, 0.5748], ["Al", 0.8318, 0.8345, 0.5455], ["O", 0.6228, 0.189, 0.9857], ["Tm", 0.8885, 0.1419, 0.5523], ["Tm", 0.2943, 0.2038, 0.6962], ["O", 0.4661, 0.1532, 0.7174], ["O", 0.25, 0.0648, 0.7328], ["Al", 0.9329, 0.1146, 0.7548], ["O", 0.6535, 0.5156, 0.7138], ["Al", 0.6497, 0.5387, 0.9182], ["Tm", 0.9235, 0.7195, 0.8783], ["O", 0.2778, 0.5168, 0.9338], ["O", 0.5252, 0.7382, 0.5547], ["O", 0.8122, 0.7593, 0.4998], ["O", 0.9254, 0.6556, 0.8164], ["Tm", 0.9599, 0.1022, 0.656], ["O", 0.0341, 0.056, 0.7915], ["Tm", 0.6814, 0.2402, 0.9236], ["O", 0.417, 0.7184, 0.8292], ["N", 0.9249, 0.2346, 0.7142], ["Tm", 0.6493, 0.6905, 0.6793], ["O", 0.9889, 0.8346, 0.5428], ["N", 0.4565, 0.918, 0.8836], ["N", 0.2124, 0.3556, 0.7232], ["N", 0.4235, 0.8878, 0.4843], ["N", 0.7857, 0.6053, 0.8945], ["Al", 0.1458, 0.1893, 0.521], ["N", 0.3666, 0.418, 0.4858], ["O", 0.4227, 0.4089, 0.589], ["N", 0.1237, 0.5502, 0.7765], ["N", 0.2111, 0.1502, 0.5719], ["O", 0.5575, 0.6477, 0.4774], ["Al", 0.2941, 0.2391, 0.8389], ["N", 0.5322, 0.5579, 0.8817], ["O", 0.2174, 0.9188, 0.5498], ["O", 0.6514, 0.278, 0.5865], ["O", 0.1049, 0.6657, 0.9622], ["O", 0.7595, 0.7771, 0.726], ["O", 0.4296, 0.9025, 0.7169], ["Tm", 0.4945, 0.2632, 0.6185], ["Tm", 0.2097, 0.5268, 0.4953], ["Tm", 0.2601, 0.7415, 0.5744], ["O", 0.0334, 0.9996, 0.5999], ["O", 0.0279, 0.4561, 0.6984], ["N", 0.6888, 0.835, 0.9065], ["Al", 0.3633, 0.8784, 0.9281], ["Tm", 0.0518, 0.4477, 0.5735], ["O", 0.5517, 0.9848, 0.5789], ["Al", 0.3628, 0.9862, 0.7538], ["Al", 0.9403, 0.1731, 0.9277], ["Tm", 0.1166, 0.9342, 0.7392], ["Tm", 0.3391, 0.7457, 0.7296], ["N", 0.6591, 0.5384, 0.6248], ["N", 0.1253, 0.191, 0.6625], ["Tm", 0.2426, 0.3152, 0.9188], ["O", 0.9566, 0.4396, 0.8457], ["N", 0.1386, 0.3546, 0.5202], ["O", 0.4803, 0.8549, 0.962], ["O", 0.655, 0.4355, 0.799], ["O", 0.1967, 0.8192, 0.6988], ["O", 0.4464, 0.0375, 0.7946], ["Tm", 0.5122, 0.3925, 0.8375], ["O", 0.0825, 0.4168, 0.9261], ["N", 0.4054, 0.2673, 0.8013], ["Tm", 0.605, 0.2586, 0.5239], ["O", 0.2061, 0.3698, 0.6048], ["Tm", 0.9664, 0.6399, 0.748], ["Tm", 0.3148, 0.3199, 0.5478], ["O", 0.8411, 0.0651, 0.9447], ["O", 0.5355, 0.1031, 0.4923], ["O", 0.6153, 0.0594, 0.9179], ["O", 0.8013, 0.9778, 0.5538], ["Tm", 0.4993, 0.0966, 0.8633], ["Al", 0.4922, 0.1736, 0.7715], ["Tm", 0.2271, 0.9967, 0.6141], ["N", 0.371, 0.881, 0.6126], ["N", 0.0752, 0.1594, 0.9002], ["Al", 0.5992, 0.4429, 0.6708], ["O", 0.6834, 0.6904, 0.808], ["O", 0.0008, 0.8315, 0.7763], ["O", 0.8864, 0.5234, 0.5518], ["Al", 0.1322, 0.5558, 0.9256], ["O", 0.2786, 0.8721, 0.775], ["O", 0.2418, 0.6031, 0.6952], ["O", 0.3777, 0.1248, 0.6425]]}, "structure_after_r2scan": {"lattice_angstrom": [[11.782, 0.0, 0.0], [0.0, 11.782, 0.0], [0.0, 0.0, 32.579]], "sites_fractional": [["Ga", 0.0067, 0.0329, 0.4543], ["In", 0.2984, 0.2773, 0.4491], ["Ga", 0.9671, 0.4755, 0.4375], ["In", 0.2779, 0.8033, 0.4563], ["Ga", 0.5002, 0.9928, 0.4531], ["In", 0.8196, 0.3168, 0.4585], ["Ga", 0.5063, 0.4783, 0.474], ["In", 0.7022, 0.7142, 0.4501], ["As", 0.1215, 0.365, 0.4047], ["As", 0.3936, 0.1229, 0.404], ["As", 0.1059, 0.8814, 0.4137], ["As", 0.3668, 0.6469, 0.4041], ["As", 0.6154, 0.3704, 0.4156], ["As", 0.8817, 0.1402, 0.4091], ["As", 0.6169, 0.8766, 0.406], ["As", 0.8616, 0.6251, 0.4016], ["Ga", 0.002, 0.2473, 0.3604], ["In", 0.2473, 0.0013, 0.3632], ["Ga", 0.9928, 0.7477, 0.3629], ["In", 0.2507, 0.5009, 0.3618], ["Ga", 0.5065, 0.2527, 0.3631], ["In", 0.7547, 0.0036, 0.363], ["Ga", 0.4993, 0.7512, 0.3612], ["In", 0.7342, 0.4867, 0.3612], ["As", 0.1151, 0.125, 0.3164], ["As", 0.385, 0.375, 0.3164], ["As", 0.1151, 0.625, 0.3164], ["As", 0.385, 0.875, 0.3164], ["As", 0.6151, 0.125, 0.3164], ["As", 0.885, 0.375, 0.3164], ["As", 0.6151, 0.625, 0.3164], ["As", 0.885, 0.875, 0.3164], ["Ga", 0.0, 0.0, 0.2712], ["In", 0.25, 0.25, 0.2712], ["Ga", 0.0, 0.5, 0.2712], ["In", 0.25, 0.75, 0.2712], ["Ga", 0.5, 0.0, 0.2712], ["In", 0.75, 0.25, 0.2712], ["Ga", 0.5, 0.5, 0.2712], ["In", 0.75, 0.75, 0.2712], ["As", 0.1151, 0.375, 0.226], ["As", 0.385, 0.125, 0.226], ["As", 0.1151, 0.875, 0.226], ["As", 0.385, 0.625, 0.226], ["As", 0.6151, 0.375, 0.226], ["As", 0.885, 0.125, 0.226], ["As", 0.6151, 0.875, 0.226], ["As", 0.885, 0.625, 0.226], ["Ga", 0.0, 0.25, 0.1808], ["In", 0.25, 0.0, 0.1808], ["Ga", 0.0, 0.75, 0.1808], ["In", 0.25, 0.5, 0.1808], ["Ga", 0.5, 0.25, 0.1808], ["In", 0.75, 0.0, 0.1808], ["Ga", 0.5, 0.75, 0.1808], ["In", 0.75, 0.5, 0.1808], ["As", 0.1151, 0.125, 0.1356], ["As", 0.385, 0.375, 0.1356], ["As", 0.1151, 0.625, 0.1356], ["As", 0.385, 0.875, 0.1356], ["As", 0.6151, 0.125, 0.1356], ["As", 0.885, 0.375, 0.1356], ["As", 0.6151, 0.625, 0.1356], ["As", 0.885, 0.875, 0.1356], ["Ga", 0.0012, 0.994, 0.0912], ["In", 0.255, 0.2444, 0.0892], ["Ga", 0.0053, 0.4984, 0.0907], ["In", 0.2427, 0.7594, 0.0853], ["Ga", 0.4977, 0.9962, 0.088], ["In", 0.7435, 0.2564, 0.0923], ["Ga", 0.4956, 0.507, 0.0925], ["In", 0.7591, 0.7452, 0.0882], ["As", 0.1405, 0.3939, 0.0439], ["As", 0.3662, 0.1041, 0.0408], ["As", 0.096, 0.8769, 0.0374], ["As", 0.4008, 0.6363, 0.0426], ["As", 0.5981, 0.3763, 0.0502], ["As", 0.8855, 0.1274, 0.0516], ["As", 0.6321, 0.8826, 0.0426], ["As", 0.8822, 0.6004, 0.0422], ["Ga", 0.994, 0.2738, 0.0178], ["In", 0.1916, 0.0331, 0.987], ["Ga", 0.9967, 0.716, 0.9944], ["In", 0.3139, 0.4857, 0.9945], ["Ga", 0.4865, 0.2437, 0.0066], ["In", 0.7328, 0.0482, 0.9995], ["Ga", 0.5505, 0.7289, 0.9982], ["In", 0.7242, 0.4839, 0.9987], ["O", 0.9855, 0.2577, 0.5918], ["N", 0.6493, 0.2866, 0.6774], ["Tm", 0.5462, 0.5843, 0.7745], ["O", 0.3157, 0.6793, 0.5069], ["Al", 0.0424, 0.5538, 0.8269], ["Al", 0.7942, 0.5664, 0.5966], ["N", 0.0287, 0.0673, 0.5095], ["Tm", 0.2591, 0.3889, 0.7878], ["Al", 0.9864, 0.5401, 0.6579], ["O", 0.5807, 0.4368, 0.5222], ["O", 0.1197, 0.5953, 0.5467], ["N", 0.887, 0.2259, 0.8895], ["N", 0.1539, 0.9301, 0.8599], ["O", 0.9542, 0.997, 0.7125], ["Tm", 0.1467, 0.7959, 0.9099], ["Al", 0.0549, 0.2914, 0.7012], ["Tm", 0.582, 0.7285, 0.8612], ["Tm", 0.776, 0.31, 0.6289], ["Tm", 0.3541, 0.5702, 0.8669], ["O", 0.7815, 0.2259, 0.5114], ["N", 0.0914, 0.6221, 0.8763], ["Al", 0.5039, 0.8261, 0.5953], ["Tm", 0.9055, 0.4071, 0.912], ["Tm", 0.7024, 0.9865, 0.6113], ["Al", 0.1468, 0.491, 0.7244], ["Tm", 0.7887, 0.9909, 0.8888], ["Al", 0.1377, 0.698, 0.6664], ["Al", 0.1303, 0.2264, 0.6088], ["Al", 0.7253, 0.1135, 0.795], ["O", 0.577, 0.2509, 0.8796], ["Tm", 0.7838, 0.5276, 0.8235], ["Al", 0.5795, 0.9069, 0.9244], ["O", 0.4482, 0.1969, 0.5581], ["N", 0.3179, 0.1407, 0.8868], ["O", 0.1593, 0.2716, 0.826], ["Al", 0.2041, 0.0395, 0.8995], ["O", 0.8821, 0.4735, 0.629], ["Al", 0.7584, 0.7127, 0.9384], ["O", 0.9247, 0.2856, 0.9693], ["O", 0.8431, 0.4978, 0.7613], ["N", 0.9812, 0.6834, 0.6788], ["O", 0.6405, 0.0348, 0.679], ["O", 0.1384, 0.7849, 0.6208], ["O", 0.4351, 0.382, 0.6698], ["Tm", 0.9538, 0.8045, 0.6212], ["Tm", 0.4663, 0.9624, 0.6642], ["N", 0.9007, 0.8873, 0.8522], ["Tm", 0.7781, 0.9252, 0.7061], ["Tm", 0.2963, 0.4803, 0.6389], ["O", 0.0431, 0.5785, 0.4696], ["Al", 0.4602, 0.7367, 0.5045], ["Tm", 0.9796, 0.2486, 0.8316], ["Tm", 0.7479, 0.3493, 0.744], ["O", 0.8427, 0.9245, 0.6472], ["Tm", 0.8175, 0.8251, 0.7959], ["O", 0.8429, 0.2097, 0.7906], ["O", 0.1129, 0.5525, 0.6293], ["Tm", 0.9523, 0.6468, 0.5212], ["O", 0.3998, 0.5014, 0.8009], ["N", 0.2503, 0.9284, 0.9398], ["O", 0.3631, 0.6137, 0.6039], ["Tm", 0.3884, 0.0379, 0.535], ["N", 0.7226, 0.4065, 0.9403], ["Al", 0.0289, 0.936, 0.8247], ["O", 0.3758, 0.3234, 0.9751], ["O", 0.6792, 0.0489, 0.8397], ["Tm", 0.3365, 0.8647, 0.8352], ["Al", 0.6035, 0.1617, 0.7071], ["O", 0.5936, 0.8201, 0.6411], ["O", 0.4919, 0.6688, 0.7196], ["O", 0.3213, 0.3776, 0.8671], ["Al", 0.0687, 0.9481, 0.5464], ["O", 0.3104, 0.7404, 0.8949], ["N", 0.6504, 0.6334, 0.9684], ["O", 0.9038, 0.7523, 0.9495], ["O", 0.7947, 0.002, 0.7665], ["O", 0.8108, 0.1342, 0.6161], ["O", 0.2733, 0.1544, 0.495], ["N", 0.6291, 0.1883, 0.762], ["N", 0.8207, 0.7173, 0.5861], ["Tm", 0.5219, 0.54, 0.5765], ["Al", 0.8226, 0.8266, 0.5448], ["O", 0.6241, 0.1876, 0.987], ["Tm", 0.8823, 0.1335, 0.553], ["Tm", 0.2891, 0.1977, 0.6963], ["O", 0.4546, 0.1239, 0.72], ["O", 0.2409, 0.0582, 0.7331], ["Al", 0.9191, 0.1092, 0.7524], ["O", 0.6342, 0.5016, 0.7169], ["Al", 0.6508, 0.5292, 0.9168], ["Tm", 0.9189, 0.7164, 0.8791], ["O", 0.2807, 0.5124, 0.9323], ["O", 0.5166, 0.7275, 0.5547], ["O", 0.8032, 0.7531, 0.4987], ["O", 0.9195, 0.6537, 0.8159], ["Tm", 0.953, 0.0921, 0.6556], ["O", 0.0188, 0.0647, 0.7928], ["Tm", 0.6963, 0.2276, 0.9262], ["O", 0.4347, 0.7161, 0.8197], ["N", 0.9142, 0.2251, 0.7111], ["Tm", 0.6405, 0.6718, 0.683], ["O", 0.9806, 0.8269, 0.5421], ["N", 0.4714, 0.9001, 0.8832], ["N", 0.1983, 0.3435, 0.7253], ["N", 0.4197, 0.8815, 0.4849], ["N", 0.7828, 0.5993, 0.8942], ["Al", 0.1418, 0.1797, 0.5209], ["N", 0.3621, 0.4139, 0.4846], ["O", 0.4183, 0.4001, 0.5911], ["N", 0.1155, 0.5431, 0.7766], ["N", 0.2074, 0.1392, 0.5715], ["O", 0.5467, 0.6403, 0.4747], ["Al", 0.2949, 0.2308, 0.8438], ["N", 0.5339, 0.5492, 0.8799], ["O", 0.212, 0.9068, 0.549], ["O", 0.6477, 0.2666, 0.5872], ["O", 0.1133, 0.6592, 0.9621], ["O", 0.7658, 0.7578, 0.728], ["O", 0.4187, 0.8866, 0.7182], ["Tm", 0.4896, 0.2506, 0.6197], ["Tm", 0.1986, 0.518, 0.4942], ["Tm", 0.2487, 0.7279, 0.573], ["O", 0.028, 0.9895, 0.5988], ["O", 0.0195, 0.4474, 0.6981], ["N", 0.7019, 0.8287, 0.9082], ["Al", 0.3756, 0.8511, 0.925], ["Tm", 0.0427, 0.4362, 0.5744], ["O", 0.5376, 0.97, 0.5814], ["Al", 0.3535, 0.978, 0.7529], ["Al", 0.9565, 0.1666, 0.9359], ["Tm", 0.1101, 0.9286, 0.7383], ["Tm", 0.3257, 0.733, 0.7327], ["N", 0.6488, 0.5257, 0.6282], ["N", 0.1212, 0.1809, 0.6622], ["Tm", 0.2489, 0.3054, 0.9244], ["O", 0.9481, 0.4344, 0.8432], ["N", 0.1334, 0.3441, 0.5192], ["O", 0.4875, 0.8329, 0.9606], ["O", 0.6448, 0.4321, 0.7991], ["O", 0.1877, 0.81, 0.6988], ["O", 0.4336, 0.0193, 0.7972], ["Tm", 0.5118, 0.3745, 0.8395], ["O", 0.0848, 0.4094, 0.9275], ["N", 0.3989, 0.2535, 0.8034], ["Tm", 0.6011, 0.2506, 0.5248], ["O", 0.1999, 0.3586, 0.6038], ["Tm", 0.9472, 0.6352, 0.7458], ["Tm", 0.3111, 0.3123, 0.5488], ["O", 0.8421, 0.0681, 0.9483], ["O", 0.5316, 0.0958, 0.4932], ["O", 0.6186, 0.0487, 0.9223], ["O", 0.7915, 0.9689, 0.5542], ["Tm", 0.5033, 0.0858, 0.8673], ["Al", 0.4802, 0.1559, 0.774], ["Tm", 0.2189, 0.9885, 0.6148], ["N", 0.3636, 0.8683, 0.6137], ["N", 0.1117, 0.134, 0.9355], ["Al", 0.5804, 0.4281, 0.674], ["O", 0.6834, 0.6883, 0.8092], ["O", 0.9985, 0.8362, 0.7785], ["O", 0.8759, 0.5086, 0.5523], ["Al", 0.1347, 0.5486, 0.9246], ["O", 0.2652, 0.8661, 0.7749], ["O", 0.2311, 0.592, 0.6954], ["O", 0.3725, 0.1113, 0.6427]]}, "definitions": "The barrier for holes is the channel's valence edge less the insulator's, and that for electrons is the insulator's conduction edge less the channel's. By our own rule, the glass's valence edge passes over one filled level for every 20 anions, which in oxides usually puts it 0.2 to 0.7 eV under the highest, and with nitrogen can put it further. Its conduction edge passes over up to as many empty levels that are spread over fewer than ten atoms.", "run_times": ["r²SCAN and HSE06 on the channel's crystal in our DFT code (8 atoms): 279 s on 16 vCPUs (AMD EPYC).", "melt, quench and vibrations of the glass with PET-MAD, 6 runs (115 atoms): 2,224 to 2,923 s each on 4 vCPUs (AMD EPYC).", "r²SCAN relaxation of the glass in our DFT code, 6 runs (115 atoms): 216 to 487 s each on 16 vCPUs (AMD EPYC, Intel Xeon).", "levels of the glass in our DFT code, once with HSE06 and twice with dielectric-dependent PBE0, 6 runs (115 atoms): 228 to 716 s each on 16 vCPUs (AMD EPYC, Intel Xeon).", "melt and quench of the insulator on the channel with PET-MAD, 10 runs (253 atoms): 546 to 1,630 s each on 16 vCPUs (AMD EPYC, Intel Xeon).", "r²SCAN relaxation of the stack in our DFT code, 10 runs (253 atoms): 312 to 1,015 s each on 16 vCPUs (Intel Xeon)."]}